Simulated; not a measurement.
{"formula": "Pt4B", "space_group": "I4_1/amd", "property": "plasma frequency and Fermi velocity", "method": {"name": "r²SCAN", "program": "The DFT code and BoltzTraP2 26.3.1", "known_error": "In our tests on 28 metals, its plasma frequencies missed the measured ones by 13% in the median and were mostly too high, most of all in the magnets Fe and FeSn, at 1.7 and 2.6 times the measured."}, "notes": ["BoltzTraP2 interpolated the bands from 943 irreducible k-points. The sums over the Fermi surface are at 300 K, without spin–orbit coupling. The plasma frequency is Drude's, unscreened. All electrons are taken to have one mean free path λ, which isn't calculated. Correlations that make electrons heavier are left out."], "values": {"plasma_frequency_eV": 5.59, "rms_fermi_velocity_1e5_m_per_s": 6.24, "resistivity_times_mean_free_path_1e-16_ohm_m2": 10.8, "lowest_plasma_frequency_eV": 5.29, "highest_plasma_frequency_eV": 6.15, "resistivity_times_mean_free_path_along_best_axis_1e-16_ohm_m2": 8.93, "resistivity_times_mean_free_path_along_worst_axis_1e-16_ohm_m2": 12.0}, "structure": {"origin_choice": 2, "cell": {"a": 7.164, "c": 5.54}, "sites": [["Pt", "16h", 0, 0.0171, 0.2477], ["B", "4a", 0, 0.75, 0.125]], "relaxed_in": "r²SCAN", "starting_structure": "a calculated one from the Alexandria database"}, "ground_state": {"method": "r²SCAN", "program": "dft", "energy_above_hull_meV_per_atom": 93, "magnetic_order": "none"}, "notes_on_the_results": {"notes": ["The plasma frequency is 5.29 eV in the ab plane and 6.15 along c, with a root mean square of 5.59. On their own k-mesh, these sums have 0.44 states per eV and atom at the Fermi level.", "The resistivity times λ is 12.0 × 10⁻¹⁶ Ω m² in the ab plane and 8.93 along c, with a harmonic mean of 10.8.", "The remaining notes are on the crystal's structure and ground state.", "Another structure of this formula, one from our own calculations in space group Pmma, lies 77 meV per atom below the crystal."]}, "run_times": {"this_property": ["r²SCAN single point with band energies (10 atoms, 7×7×7 k-mesh, bands at 60 k-points): 10 s on 4 vCPUs (AMD EPYC).", "r²SCAN single point with band energies, 6 runs (10 atoms, 7×7×7 k-mesh): from 6 s (bands at 150 k-points) to 31 s (bands at 943 k-points) on 16 vCPUs, summing to 85 s.", "BoltzTraP2, band interpolation and Boltzmann transport, 4 runs (10 atoms, 12 bands): from 15 s (60 irreducible k-points) to 21 s (150 irreducible k-points) on 4 vCPUs (Intel Xeon), summing to 71 s.", "Together these used 28 vCPU-minutes."]}}